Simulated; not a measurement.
{"formula": "Ba2SnTe4", "space_group": "P2_1/m", "property": "Mössbauer parameters", "of": {"nucleus": "119Sn"}, "method": {"name": "r²SCAN+rVV10", "program": "dft", "known_error": "In our tests its isomer shifts missed 27 measured ones by 0.12 mm/s on average, and its splittings were typically a quarter off, and too large for tin(II)."}, "notes": ["The parameters are for atoms at rest. Velocities are for the γ ray of 23.87 keV. The splitting has the sign of eQVzz, for the excited level's tabulated quadrupole moment Q of −132 mb (Stone, IAEA, INDC(NDS)-0833, 2021).", "The isomer shift is against CaSnO₃ or SnO₂, from the density at the nucleus by a straight line that is fitted to the measured shifts of 27 sites. How well it ranks similar crystals hasn't been tested.", "Spin–orbit coupling is left out, which can move the gradients at and beside Sn and Te. In our tests it moved some heavy elements' by next to nothing, and Bi's in Bi₂Se₃ by over half.", "The remaining notes are on the crystal's structure and ground state.", "Without spin–orbit coupling, a narrow gap in r²SCAN+rVV10 of a compound of Sb, Te, Hg or Tl can be too wide as well as too narrow.", "With spin–orbit coupling a gap in r²SCAN+rVV10 is usually too narrow, so it needn't be nearer the real one than the gap without."], "structure": {"cell": {"a": 7.892, "b": 7.775, "c": 9.459, "beta": 107.65}, "sites": [["Ba", "2e", 0.2439, 0.25, 0.0597], ["Ba", "2e", 0.2381, 0.25, 0.5616], ["Sn", "2e", 0.7735, 0.25, 0.6941], ["Te", "2e", 0.5867, 0.25, 0.3984], ["Te", "2e", 0.5903, 0.25, 0.8979], ["Te", "4f", 0.0114, 0.5164, 0.7559]], "relaxed_in": "r²SCAN+rVV10", "starting_structure": "a calculated one from the Alexandria database"}, "values": {"sites": {"Sn": {"isomer_shift_mm_per_s": 1.73, "quadrupole_splitting_mm_per_s": -0.2, "Vzz_1e21_V_per_m2": 2.37, "asymmetry": 0.11, "Vzz_axis": "along c"}}}, "ground_state": {"method": "r²SCAN+rVV10", "program": "dft", "energy_above_hull_meV_per_atom": 37, "magnetic_order": "none"}, "notes_on_the_results": {"notes": ["By Löwdin's projections, Sn's valence shell holds 1.31 s and 2.31 p electrons, of which the p orbital along the axis of Vzz holds 0.76 electrons, and the two across it 0.78 each on average. These counts move charge from anions to cations, so they compare only between sites with like neighbours, and to about 0.03 electron. In our tests an imbalance of under 0.2 electron followed the gradient poorly. In a few test crystals an s electron was worth about +3.6 mm/s of shift, and a p electron −0.4.", "The remaining notes are on the crystal's structure and ground state.", "Another structure of this formula, one built by analogy with a form of Ba₂SnSe₄, in space group P2_1/c, lies 21 meV per atom below the crystal."]}, "run_times": {"this_property": ["r²SCAN+rVV10 single point with electric field gradients (14 atoms, 72 k-points): 20 s on 16 vCPUs (Intel Xeon).", "r²SCAN+rVV10 single point (14 atoms, 72 k-points): 30 s on 16 vCPUs (Intel Xeon).", "Together these used 13 vCPU-minutes."]}}